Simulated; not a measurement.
{"formula": "Sr2CuRuO6", "space_group": "I4/m", "property": "Bader charges", "method": {"name": "r²SCAN+U (U = 3 eV on Cu), with Bader's analysis of the density", "program": "our DFT code", "known_error": "In our tests on over 100 crystals, our DFT code's and VASP's mean charges of an element differed by 0.01 e in the median, and by about 0.3 e at most, in perchlorates, where our DFT code's match a calculation with all the electrons."}, "notes": ["Sites are numbered by element in the order of the structure's list, and are given only where an element's atoms differ by 0.05 e or more.", "A Bader charge is not an oxidation state: in a salt it's usually smaller, and in an alloy it also counts how the atoms share the space.", "Our own script averages the atoms' charges, and gives any maximum of the density on a bond between two like atoms of a non-metal or metalloid to those atoms.", "Electrons between the atoms, as in an electride, count as an atom's unless the density has a maximum there.", "The remaining notes are on the crystal's structure and ground state.", "r²SCAN+U can choose the wrong magnetic order, or give one to a crystal that really has none."], "caution": "The crystal's structure or ground state is in some doubt; see the notes after the results.", "values": {"mean_charges_e": {"Sr": 1.64, "Cu": 1.27, "Ru": 2.21, "O": -1.13}, "charges_of_unlike_sites_e": {"O1": -1.18, "O2": -1.1}, "mean_basin_volumes_Å3": {"Sr": 15.6, "Cu": 8.6, "Ru": 9.2, "O": 12.1}}, "structure": {"cell": {"a": 5.346, "c": 8.499}, "sites": [["Sr", "4d", 0, 0.5, 0.25], ["Cu", "2a", 0, 0, 0], ["Ru", "2b", 0, 0, 0.5], ["O", "4e", 0, 0, 0.2728], ["O", "8h", 0.1994, 0.3074, 0]], "relaxed_in": "r²SCAN+U (U = 3 eV on Cu)", "starting_structure": "a calculated one from the Alexandria database"}, "ground_state": {"method": "r²SCAN+U", "program": "our DFT code", "energy_above_hull_meV_per_atom": 15, "magnetic_order": "ferrimagnetic"}, "notes_on_the_results": {"notes": ["The remaining notes are on the crystal's structure and ground state.", "The Cu and Ru ions lie on a symmetry axis and, by a rough count from the net moment, may have their d level partly filled. Uniform strains that split it led to no clearly lower state, but no run started from a Jahn–Teller distortion that alternates from ion to ion. So r²SCAN+U could have missed a gap that needs such a distortion, or an order of the orbitals or charges.", "The crystal comes out as a metal with its U, which suits insulators: a U favours moments, and an order of charges or orbitals that would open a gap can be missed.", "The ground state leaves out spin–orbit coupling, which is strong on Ru, and can change or remove the moments, and with them the order and any gap."]}, "run_times": {"this_property": ["Our DFT code, r²SCAN+U single point with Bader charges (10 atoms, 9×9×9 k-mesh, spin-polarised): 24 s on 16 vCPUs (AMD EPYC)."]}}